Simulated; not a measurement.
{"formula": "Sc2Fe6Ge3", "space_group": "P-62m", "property": "altermagnetism and spin splitting", "method": {"name": "r²SCAN", "program": "dft", "known_error": "Its classing of a given order agreed with a second analysis for all 137 antiferromagnets in our tests, so it is as sure as the calculated order and structure."}, "notes": ["The remaining notes are on the crystal's structure and ground state.", "r²SCAN puts the magnetic metals Cr, Fe and Co too low in energy beside many of their compounds, so one that has been made can seem unstable, most of all where that element is among its competing phases.", "r²SCAN can give a metal moments that are too large, or that the real one lacks, and can choose the wrong order."], "caution": "The crystal's structure or ground state is in some doubt; see the notes after the results.", "structure": {"cell": {"a": 6.925, "c": 3.96}, "sites": [["Sc", "2c", "1/3", "2/3", 0], ["Fe", "3f", 0.196, 0, 0], ["Fe", "3g", 0.7598, 0, 0.5], ["Ge", "3g", 0.4104, 0, 0.5]], "relaxed_in": "r²SCAN", "starting_structure": "a calculated one from the Alexandria database"}, "values": {"is_altermagnet": false, "largest_spin_moment_within_a_sphere_μB": 2.66}, "ground_state": {"method": "r²SCAN", "program": "dft", "energy_above_hull_meV_per_atom": 120, "magnetic_order": "antiferromagnetic"}, "notes_on_the_results": {"notes": ["In the calculated order, spins are parallel out to 3.96 Å, and opposed in 2/3 of the Fe1–Fe2 pairs at 4.38 Å and in none of the Fe1–Fe1 pairs at 4.61 Å. An element's sites are numbered as they come in the structure. The real crystal's pattern can be another.", "It isn't an altermagnet, since a translation takes one spin's atoms to the other's, which makes the two spins' bands the same at every k-point. None of the orders that were searched is one.", "The remaining notes are on the crystal's structure and ground state.", "In its magnetic order, a distortion strains the crystal by up to 0.5% and shifts atoms by up to 0.05 Å, which is averaged out in the structure that is given."]}}